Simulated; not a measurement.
{"formula": "SmSnF7", "space_group": "P2_1/c", "property": "infrared spectrum", "method": {"name": "r²SCAN, from the harmonic vibrations at Γ and the Born charges", "program": "our DFT code", "known_error": "In our tests of r²SCAN on 200 measured infrared and Raman lines of 41 crystals, half of the frequencies were within 1.6% and nine in ten within 7%, soft ones worst, but no intensity was compared with a measurement; none of those tests used our PAW files with 4f in the core."}, "notes": ["By symmetry, the optical modes are 27Ag + 27Bg, seen in Raman spectra alone; and 26Au + 25Bu, seen in infrared spectra alone.", "Only a few kinds of bond are examined in naming a mode's motion, so it may also stretch others.", "The lines are at their harmonic, transverse frequencies. Stability away from Γ wasn't calculated. Intensities are areas, averaged over directions and for a mole of the formula as it's written. A relative one has the largest as 100, and is null where symmetry forbids the line. Brackets give the direction of the field that is absorbed. Only the main shares of the kinetic energy are given.", "The values leave out spin–orbit coupling.", "The remaining notes are on the crystal's structure and ground state.", "Sm is calculated as trivalent, with its 4f electrons held in the core, so their moment and levels are left out. Its PAW file is pslibrary's, regenerated with an added f projector that was set by agreement with VASP.", "Sm's empty 4f level may really lie below the conduction band, and narrow the gap.", "The gap in r²SCAN is usually too narrow, unless a real 4f level lies inside it.", "The ground state's values with spin–orbit coupling are our DFT code's without it, plus the changes that VASP finds in r²SCAN, since our DFT code can't add it with our PAW files that hold 4f electrons in the core."], "caution": "The crystal's structure or ground state is in some doubt; see the notes after the results.", "values": {"infrared_active_lines": 51, "strongest_line_cm-1": 562, "its_intensity_km_per_mol": 422, "total_intensity_km_per_mol": 2423, "highest_polar_longitudinal_frequency_cm-1": 647, "lines": [{"frequency_cm-1": 57, "symmetry": "Bg", "relative_intensity": null, "raman_active": true, "kinetic_energy": "F 73%, Sm 22%", "motion": "turns SnF₆ groups"}, {"frequency_cm-1": 65, "symmetry": "Ag", "relative_intensity": null, "raman_active": true, "kinetic_energy": "F 40%, Sn 32%, Sm 28%"}, {"frequency_cm-1": 68, "symmetry": "Au (∥ b)", "relative_intensity": 0, "raman_active": false, "kinetic_energy": "F 84%", "motion": "turns SnF₆ groups"}, {"frequency_cm-1": 69, "symmetry": "Bg", "relative_intensity": null, "raman_active": true, "kinetic_energy": "F 94%", "motion": "turns SnF₆ groups"}, {"frequency_cm-1": 75, "symmetry": "Ag", "relative_intensity": null, "raman_active": true, "kinetic_energy": "F 75%"}, {"frequency_cm-1": 75, "symmetry": "Bg", "relative_intensity": null, "raman_active": true, "kinetic_energy": "F 39%, Sn 32%, Sm 29%", "motion": "shifts SnF₆ groups"}, {"frequency_cm-1": 86, "symmetry": "Ag", "relative_intensity": null, "raman_active": true, "kinetic_energy": "F 57%, Sm 33%"}, {"frequency_cm-1": 87, "symmetry": "Bu (⊥ b)", "relative_intensity": 0, "raman_active": false, "kinetic_energy": "F 63%, Sn 35%", "motion": "shifts SnF₆ groups"}, {"frequency_cm-1": 88, "symmetry": "Bg", "relative_intensity": null, "raman_active": true, "kinetic_energy": "F 54%, Sm 36%"}, {"frequency_cm-1": 92, "symmetry": "Au (∥ b)", "relative_intensity": 0, "raman_active": false, "kinetic_energy": "F 51%, Sm 27%, Sn 23%"}, {"frequency_cm-1": 92, "symmetry": "Ag", "relative_intensity": null, "raman_active": true, "kinetic_energy": "F 65%, Sn 24%"}, {"frequency_cm-1": 96, "symmetry": "Bg", "relative_intensity": null, "raman_active": true, "kinetic_energy": "F 49%, Sn 27%, Sm 24%"}, {"frequency_cm-1": 99, "symmetry": "Bu (⊥ b)", "relative_intensity": 4, "raman_active": false, "kinetic_energy": "F 85%", "motion": "turns SnF₆ groups"}, {"frequency_cm-1": 107, "symmetry": "Ag", "relative_intensity": null, "raman_active": true, "kinetic_energy": "Sm 49%, F 34%, Sn 17%"}, {"frequency_cm-1": 111, "symmetry": "Bu (⊥ b)", "relative_intensity": 0, "raman_active": false, "kinetic_energy": "F 92%"}, {"frequency_cm-1": 115, "symmetry": "Au (∥ b)", "relative_intensity": 0, "raman_active": false, "kinetic_energy": "F 64%, Sm 19%, Sn 17%"}, {"frequency_cm-1": 116, "symmetry": "Ag", "relative_intensity": null, "raman_active": true, "kinetic_energy": "F 78%", "motion": "turns SnF₆ groups"}, {"frequency_cm-1": 120, "symmetry": "Bg", "relative_intensity": null, "raman_active": true, "kinetic_energy": "F 67%, Sn 26%"}, {"frequency_cm-1": 121, "symmetry": "Au (∥ b)", "relative_intensity": 1, "raman_active": false, "kinetic_energy": "F 81%, Sn 15%"}, {"frequency_cm-1": 124, "symmetry": "Ag", "relative_intensity": null, "raman_active": true, "kinetic_energy": "F 80%"}, {"frequency_cm-1": 134, "symmetry": "Bg", "relative_intensity": null, "raman_active": true, "kinetic_energy": "F 61%, Sm 34%"}, {"frequency_cm-1": 135, "symmetry": "Bu (⊥ b)", "relative_intensity": 2, "raman_active": false, "kinetic_energy": "Sm 49%, F 47%"}, {"frequency_cm-1": 138, "symmetry": "Ag", "relative_intensity": null, "raman_active": true, "kinetic_energy": "F 82%"}, {"frequency_cm-1": 140, "symmetry": "Au (∥ b)", "relative_intensity": 5, "raman_active": false, "kinetic_energy": "F 60%, Sm 32%"}, {"frequency_cm-1": 143, "symmetry": "Bu (⊥ b)", "relative_intensity": 0, "raman_active": false, "kinetic_energy": "F 91%"}, {"frequency_cm-1": 143, "symmetry": "Au (∥ b)", "relative_intensity": 0, "raman_active": false, "kinetic_energy": "F 64%, Sn 19%, Sm 16%"}, {"frequency_cm-1": 144, "symmetry": "Bg", "relative_intensity": null, "raman_active": true, "kinetic_energy": "F 53%, Sn 33%"}, {"frequency_cm-1": 144, "symmetry": "Ag", "relative_intensity": null, "raman_active": true, "kinetic_energy": "F 64%, Sm 20%, Sn 16%"}, {"frequency_cm-1": 146, "symmetry": "Au (∥ b)", "relative_intensity": 18, "raman_active": false, "kinetic_energy": "F 52%, Sm 36%"}, {"frequency_cm-1": 152, "symmetry": "Au (∥ b)", "relative_intensity": 0, "raman_active": false, "kinetic_energy": "F 94%", "motion": "turns SnF₆ groups"}, {"frequency_cm-1": 155, "symmetry": "Ag", "relative_intensity": null, "raman_active": true, "kinetic_energy": "F 55%, Sm 23%, Sn 22%"}, {"frequency_cm-1": 155, "symmetry": "Bu (⊥ b)", "relative_intensity": 0, "raman_active": false, "kinetic_energy": "F 79%, Sm 16%"}, {"frequency_cm-1": 159, "symmetry": "Bg", "relative_intensity": null, "raman_active": true, "kinetic_energy": "F 63%, Sn 20%, Sm 17%"}, {"frequency_cm-1": 161, "symmetry": "Bu (⊥ b)", "relative_intensity": 11, "raman_active": false, "kinetic_energy": "F 65%, Sm 19%, Sn 16%"}, {"frequency_cm-1": 164, "symmetry": "Au (∥ b)", "relative_intensity": 4, "raman_active": false, "kinetic_energy": "F 84%", "motion": "bends SnF₆ groups"}, {"frequency_cm-1": 164, "symmetry": "Au (∥ b)", "relative_intensity": 2, "raman_active": false, "kinetic_energy": "F 61%, Sm 29%"}, {"frequency_cm-1": 169, "symmetry": "Bu (⊥ b)", "relative_intensity": 10, "raman_active": false, "kinetic_energy": "F 69%, Sm 23%"}, {"frequency_cm-1": 177, "symmetry": "Bu (⊥ b)", "relative_intensity": 27, "raman_active": false, "kinetic_energy": "F 65%, Sm 31%"}, {"frequency_cm-1": 179, "symmetry": "Au (∥ b)", "relative_intensity": 0, "raman_active": false, "kinetic_energy": "F 95%", "motion": "bends SnF₆ groups"}, {"frequency_cm-1": 180, "symmetry": "Bg", "relative_intensity": null, "raman_active": true, "kinetic_energy": "F 74%, Sm 22%", "motion": "bends SnF₆ groups"}, {"frequency_cm-1": 181, "symmetry": "Ag", "relative_intensity": null, "raman_active": true, "kinetic_energy": "F 84%"}, {"frequency_cm-1": 183, "symmetry": "Bu (⊥ b)", "relative_intensity": 15, "raman_active": false, "kinetic_energy": "F 89%", "motion": "bends SnF₆ groups"}, {"frequency_cm-1": 185, "symmetry": "Bg", "relative_intensity": null, "raman_active": true, "kinetic_energy": "F 86%", "motion": "bends SnF₆ groups"}, {"frequency_cm-1": 191, "symmetry": "Ag", "relative_intensity": null, "raman_active": true, "kinetic_energy": "F 93%", "motion": "bends SnF₆ groups"}, {"frequency_cm-1": 192, "symmetry": "Bg", "relative_intensity": null, "raman_active": true, "kinetic_energy": "F 88%", "motion": "bends SnF₆ groups"}, {"frequency_cm-1": 197, "symmetry": "Au (∥ b)", "relative_intensity": 9, "raman_active": false, "kinetic_energy": "F 84%", "motion": "bends SnF₆ groups"}, {"frequency_cm-1": 197, "symmetry": "Ag", "relative_intensity": null, "raman_active": true, "kinetic_energy": "F 90%", "motion": "bends SnF₆ groups"}, {"frequency_cm-1": 198, "symmetry": "Bu (⊥ b)", "relative_intensity": 22, "raman_active": false, "kinetic_energy": "F 84%", "motion": "bends SnF₆ groups"}, {"frequency_cm-1": 210, "symmetry": "Bg", "relative_intensity": null, "raman_active": true, "kinetic_energy": "F 70%, Sm 22%"}, {"frequency_cm-1": 210, "symmetry": "Bu (⊥ b)", "relative_intensity": 0, "raman_active": false, "kinetic_energy": "F 78%", "motion": "bends SnF₆ groups"}, {"frequency_cm-1": 213, "symmetry": "Ag", "relative_intensity": null, "raman_active": true, "kinetic_energy": "F 71%, Sm 29%"}, {"frequency_cm-1": 220, "symmetry": "Au (∥ b)", "relative_intensity": 6, "raman_active": false, "kinetic_energy": "F 74%, Sm 24%"}, {"frequency_cm-1": 233, "symmetry": "Au (∥ b)", "relative_intensity": 0, "raman_active": false, "kinetic_energy": "F 65%, Sm 20%, Sn 15%", "motion": "bends SnF₆ groups"}, {"frequency_cm-1": 236, "symmetry": "Bu (⊥ b)", "relative_intensity": 27, "raman_active": false, "kinetic_energy": "F 73%, Sn 23%", "motion": "bends SnF₆ groups"}, {"frequency_cm-1": 242, "symmetry": "Bg", "relative_intensity": null, "raman_active": true, "kinetic_energy": "F 89%"}, {"frequency_cm-1": 244, "symmetry": "Au (∥ b)", "relative_intensity": 3, "raman_active": false, "kinetic_energy": "F 80%, Sn 18%", "motion": "bends SnF₆ groups"}, {"frequency_cm-1": 248, "symmetry": "Bg", "relative_intensity": null, "raman_active": true, "kinetic_energy": "F 96%", "motion": "bends SnF₆ groups"}, {"frequency_cm-1": 249, "symmetry": "Bu (⊥ b)", "relative_intensity": 0, "raman_active": false, "kinetic_energy": "F 79%", "motion": "bends SnF₆ groups"}, {"frequency_cm-1": 250, "symmetry": "Ag", "relative_intensity": null, "raman_active": true, "kinetic_energy": "F 79%, Sn 20%", "motion": "bends SnF₆ groups"}, {"frequency_cm-1": 251, "symmetry": "Au (∥ b)", "relative_intensity": 6, "raman_active": false, "kinetic_energy": "F 75%, Sn 22%", "motion": "bends SnF₆ groups"}, {"frequency_cm-1": 251, "symmetry": "Bg", "relative_intensity": null, "raman_active": true, "kinetic_energy": "F 76%, Sn 17%", "motion": "bends SnF₆ groups"}, {"frequency_cm-1": 253, "symmetry": "Ag", "relative_intensity": null, "raman_active": true, "kinetic_energy": "F 90%", "motion": "bends SnF₆ groups"}, {"frequency_cm-1": 254, "symmetry": "Bu (⊥ b)", "relative_intensity": 4, "raman_active": false, "kinetic_energy": "F 66%, Sn 26%", "motion": "bends SnF₆ groups"}, {"frequency_cm-1": 264, "symmetry": "Bu (⊥ b)", "relative_intensity": 1, "raman_active": false, "kinetic_energy": "F 80%", "motion": "bends SnF₆ groups"}, {"frequency_cm-1": 267, "symmetry": "Ag", "relative_intensity": null, "raman_active": true, "kinetic_energy": "F 93%", "motion": "bends SnF₆ groups"}, {"frequency_cm-1": 267, "symmetry": "Au (∥ b)", "relative_intensity": 2, "raman_active": false, "kinetic_energy": "F 82%", "motion": "bends SnF₆ groups"}, {"frequency_cm-1": 272, "symmetry": "Bg", "relative_intensity": null, "raman_active": true, "kinetic_energy": "F 78%", "motion": "bends SnF₆ groups"}, {"frequency_cm-1": 275, "symmetry": "Bu (⊥ b)", "relative_intensity": 2, "raman_active": false, "kinetic_energy": "F 85%", "motion": "bends SnF₆ groups"}, {"frequency_cm-1": 276, "symmetry": "Bg", "relative_intensity": null, "raman_active": true, "kinetic_energy": "F 74%, Sn 15%", "motion": "bends SnF₆ groups"}, {"frequency_cm-1": 277, "symmetry": "Ag", "relative_intensity": null, "raman_active": true, "kinetic_energy": "F 65%, Sn 21%", "motion": "bends SnF₆ groups"}, {"frequency_cm-1": 284, "symmetry": "Ag", "relative_intensity": null, "raman_active": true, "kinetic_energy": "F 97%", "motion": "bends SnF₆ groups"}, {"frequency_cm-1": 287, "symmetry": "Au (∥ b)", "relative_intensity": 1, "raman_active": false, "kinetic_energy": "F 83%", "motion": "bends SnF₆ groups"}, {"frequency_cm-1": 294, "symmetry": "Bg", "relative_intensity": null, "raman_active": true, "kinetic_energy": "F 77%, Sn 20%", "motion": "bends SnF₆ groups"}, {"frequency_cm-1": 294, "symmetry": "Bu (⊥ b)", "relative_intensity": 6, "raman_active": false, "kinetic_energy": "F 96%", "motion": "bends SnF₆ groups"}, {"frequency_cm-1": 297, "symmetry": "Au (∥ b)", "relative_intensity": 0, "raman_active": false, "kinetic_energy": "F 87%", "motion": "bends SnF₆ groups"}, {"frequency_cm-1": 301, "symmetry": "Bg", "relative_intensity": null, "raman_active": true, "kinetic_energy": "F 93%", "motion": "bends SnF₆ groups"}, {"frequency_cm-1": 308, "symmetry": "Ag", "relative_intensity": null, "raman_active": true, "kinetic_energy": "F 64%, Sn 18%, Sm 18%", "motion": "bends SnF₆ groups"}, {"frequency_cm-1": 398, "symmetry": "Au (∥ b)", "relative_intensity": 32, "raman_active": false, "kinetic_energy": "F 96%", "motion": "stretches Sm–F"}, {"frequency_cm-1": 399, "symmetry": "Ag", "relative_intensity": null, "raman_active": true, "kinetic_energy": "F 96%", "motion": "stretches Sm–F"}, {"frequency_cm-1": 432, "symmetry": "Bu (⊥ b)", "relative_intensity": 36, "raman_active": false, "kinetic_energy": "F 96%", "motion": "stretches Sm–F"}, {"frequency_cm-1": 445, "symmetry": "Bg", "relative_intensity": null, "raman_active": true, "kinetic_energy": "F 94%", "motion": "stretches Sm–F"}, {"frequency_cm-1": 466, "symmetry": "Ag", "relative_intensity": null, "raman_active": true, "kinetic_energy": "F 100%", "motion": "stretches Sn–F antisymmetrically"}, {"frequency_cm-1": 475, "symmetry": "Bg", "relative_intensity": null, "raman_active": true, "kinetic_energy": "F 100%", "motion": "stretches Sn–F antisymmetrically"}, {"frequency_cm-1": 476, "symmetry": "Au (∥ b)", "relative_intensity": 0, "raman_active": false, "kinetic_energy": "F 100%", "motion": "stretches Sn–F antisymmetrically"}, {"frequency_cm-1": 478, "symmetry": "Bu (⊥ b)", "relative_intensity": 0, "raman_active": false, "kinetic_energy": "F 100%", "motion": "stretches Sn–F antisymmetrically"}, {"frequency_cm-1": 480, "symmetry": "Bg", "relative_intensity": null, "raman_active": true, "kinetic_energy": "F 100%", "motion": "stretches Sn–F antisymmetrically"}, {"frequency_cm-1": 483, "symmetry": "Ag", "relative_intensity": null, "raman_active": true, "kinetic_energy": "F 100%", "motion": "stretches Sn–F antisymmetrically"}, {"frequency_cm-1": 487, "symmetry": "Au (∥ b)", "relative_intensity": 0, "raman_active": false, "kinetic_energy": "F 100%", "motion": "stretches Sn–F antisymmetrically"}, {"frequency_cm-1": 546, "symmetry": "Au (∥ b)", "relative_intensity": 50, "raman_active": false, "kinetic_energy": "F 84%, Sn 16%", "motion": "stretches Sn–F antisymmetrically"}, {"frequency_cm-1": 547, "symmetry": "Bg", "relative_intensity": null, "raman_active": true, "kinetic_energy": "F 83%, Sn 17%", "motion": "stretches Sn–F antisymmetrically"}, {"frequency_cm-1": 549, "symmetry": "Ag", "relative_intensity": null, "raman_active": true, "kinetic_energy": "F 84%, Sn 16%", "motion": "stretches Sn–F antisymmetrically"}, {"frequency_cm-1": 550, "symmetry": "Bu (⊥ b)", "relative_intensity": 38, "raman_active": false, "kinetic_energy": "F 84%, Sn 16%", "motion": "stretches Sn–F antisymmetrically"}, {"frequency_cm-1": 551, "symmetry": "Bu (⊥ b)", "relative_intensity": 57, "raman_active": false, "kinetic_energy": "F 86%", "motion": "stretches Sn–F antisymmetrically"}, {"frequency_cm-1": 555, "symmetry": "Ag", "relative_intensity": null, "raman_active": true, "kinetic_energy": "F 84%, Sn 16%", "motion": "stretches Sn–F antisymmetrically"}, {"frequency_cm-1": 557, "symmetry": "Bg", "relative_intensity": null, "raman_active": true, "kinetic_energy": "F 84%, Sn 16%", "motion": "stretches Sn–F antisymmetrically"}, {"frequency_cm-1": 558, "symmetry": "Au (∥ b)", "relative_intensity": 50, "raman_active": false, "kinetic_energy": "F 84%, Sn 16%", "motion": "stretches Sn–F antisymmetrically"}, {"frequency_cm-1": 562, "symmetry": "Bu (⊥ b)", "relative_intensity": 100, "raman_active": false, "kinetic_energy": "F 85%, Sn 15%", "motion": "stretches Sn–F antisymmetrically"}, {"frequency_cm-1": 566, "symmetry": "Ag", "relative_intensity": null, "raman_active": true, "kinetic_energy": "F 82%, Sn 18%", "motion": "stretches Sn–F antisymmetrically"}, {"frequency_cm-1": 581, "symmetry": "Bu (⊥ b)", "relative_intensity": 15, "raman_active": false, "kinetic_energy": "F 96%", "motion": "stretches Sn–F antisymmetrically"}, {"frequency_cm-1": 612, "symmetry": "Bu (⊥ b)", "relative_intensity": 1, "raman_active": false, "kinetic_energy": "F 100%", "motion": "stretches Sn–F symmetrically"}, {"frequency_cm-1": 612, "symmetry": "Au (∥ b)", "relative_intensity": 0, "raman_active": false, "kinetic_energy": "F 98%", "motion": "stretches Sn–F symmetrically"}, {"frequency_cm-1": 621, "symmetry": "Bg", "relative_intensity": null, "raman_active": true, "kinetic_energy": "F 98%", "motion": "stretches Sn–F symmetrically"}, {"frequency_cm-1": 630, "symmetry": "Ag", "relative_intensity": null, "raman_active": true, "kinetic_energy": "F 100%", "motion": "stretches Sn–F symmetrically"}, {"frequency_cm-1": 636, "symmetry": "Bg", "relative_intensity": null, "raman_active": true, "kinetic_energy": "F 85%", "motion": "stretches Sn–F antisymmetrically"}, {"frequency_cm-1": 647, "symmetry": "Au (∥ b)", "relative_intensity": 0, "raman_active": false, "kinetic_energy": "F 84%, Sn 16%", "motion": "stretches Sn–F antisymmetrically"}]}, "structure": {"cell": {"a": 9.046, "b": 5.63, "c": 12.172, "beta": 117.96}, "sites": [["Sm", "4e", 0.1877, 0.2413, 0.265], ["Sn", "4e", 0.2726, 0.7445, 0.0425], ["F", "4e", 0.027, 0.7394, 0.9464], ["F", "4e", 0.035, 0.5935, 0.7316], ["F", "4e", 0.2572, 0.5483, 0.1713], ["F", "4e", 0.2708, 0.0255, 0.1382], ["F", "4e", 0.2814, 0.0487, 0.4563], ["F", "4e", 0.2893, 0.5515, 0.4175], ["F", "4e", 0.4822, 0.231, 0.3611]], "relaxed_in": "r²SCAN", "starting_structure": "a calculated one from the Materials Project"}, "ground_state": {"method": "r²SCAN", "program": "our DFT code", "energy_above_hull_meV_per_atom": 0, "magnetic_order_without_4f_moments": "none"}, "notes_on_the_results": {"notes": ["The Born charges, as means over directions and each element's atoms, are 3.93 for Sm, 3.91 for Sn and −1.12 for F. A line's dipole needn't follow from the mean Born charges, since their principal values run from −2.15 to −0.65 for F.", "The remaining notes are on the crystal's structure and ground state.", "Learned potentials relaxed some other structures of this formula and put them higher, and DFT didn't calculate them, so one may still be lower."]}, "run_times": {"this_property": ["Our DFT code, r²SCAN DFPT Γ-point phonons, permittivity and Born charges with their ground state (36 atoms, 24 k-points): 48 min on 16 vCPUs (Intel Xeon 6975P-C)."]}}